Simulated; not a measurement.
{"formula": "LaNI", "space_group": "C2/m", "property": "spin–orbit splittings at the band edges", "method": {"name": "r²SCAN with spin–orbit coupling", "program": "dft", "known_error": "In our tests on 11 semiconductors with no atom heavier than tellurium, r²SCAN's split-off energies were typically 5% under the measured ones (in Carrier and Wei, arXiv:cond-mat/0403409), while its gaps are usually too narrow, and its spin splittings have had only one test against measurement (Sakano et al., arXiv:1205.3005)."}, "notes": ["The bands, and so the gap, were made self-consistent with spin–orbit coupling, with no atom moved.", "The crystal has an inversion, which with time reversal keeps every level twofold, so no band's spins are split.", "Coordinates of k are in the reciprocal axes of the conventional cell."], "caution": "The crystal's structure or ground state is in some doubt; see the notes after the results.", "structure": {"cell": {"a": 7.642, "b": 3.951, "c": 10.572, "beta": 92.89}, "sites": [["La", "4i", 0.1459, 0, 0.1255], ["N", "4i", 0.4172, 0, 0.0256], ["I", "4i", 0.1665, 0, 0.6636]], "relaxed_in": "r²SCAN+rVV10", "starting_structure": "a calculated one from the Alexandria database"}, "values": {"r²SCAN_gap_without_the_coupling_eV": 0.85, "r²SCAN_gap_with_the_coupling_eV": 0.85, "valence_top_at": "near k = (0.56, 0.39, 0.22)", "conduction_bottom_at": "zone-boundary point k = (1, 0, −0.5)", "valence_spin_splitting_meV": 0, "valence_spin_splitting_coefficient_α_eV_Å": 0, "conduction_spin_splitting_meV": 0, "conduction_spin_splitting_coefficient_α_eV_Å": 0}, "ground_state": {"method": "r²SCAN+rVV10", "program": "dft", "energy_above_hull_meV_per_atom": 37, "magnetic_order": "none"}, "notes_on_the_results": {"notes": ["Without the coupling, neither edge is a threefold level that lies clear of the other bands, so no split-off energy is given.", "The remaining notes are on the crystal's structure and ground state.", "At its size, the gap in r²SCAN+rVV10 is typically 20 to 40% too narrow, by our tests, and can be under half the real one."]}, "run_times": {"this_property": ["r²SCAN single point, 2 runs (6 atoms): 7 s (60 k-points) and 14 s (240 k-points) on 4 vCPUs (Intel Xeon).", "r²SCAN single point with band energies (6 atoms, 144 k-points, bands at 235 k-points): 10 s on 16 vCPUs (Intel Xeon).", "r²SCAN single point with band energies (6 atoms, 144 k-points, bands at 33 k-points): 12 s on 4 vCPUs (Intel Xeon).", "r²SCAN+SOC single point with band energies (6 atoms, 98 k-points, with a search for the band edges over many further k-points): 6 s on 16 vCPUs (AMD EPYC).", "Together these used 6.5 vCPU-minutes."]}}